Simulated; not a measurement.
{"material": "Ni₂P on ZnO(000-1)", "family": "contacts to zinc oxide and gallium oxide", "design": {"semiconductor": "ZnO", "face": "(000-1)", "contact": "Ni2P"}, "name": "Ni₂P on ZnO(000-1)", "semiconductor": "ZnO", "semiconductor_face": "(000-1)", "contact": "Ni2P", "contact_structure": "relaxed from COD 1537576", "contact_space_group": "P-62m", "spin": "none, so any magnetic order is left out", "terminating_element": null, "segregated_element": null, "method": "Periodic cells of alternating semiconductor and contact, each with two interfaces and its own orientation of the contact, which takes the strain. The learned potential PET-MAD chose each cell's endings and arrangement. Our DFT code then relaxed all but the semiconductor's middle in r²SCAN (PAW, 480 eV). A barrier joins r²SCAN's Fermi level to the bulk's HSE06 band edges through the electrostatic potential in that middle, with spin–orbit coupling in the valence edge. It is the named face's, and the interface energy is the mean of that face's and the opposite one's. The interface energy is against the bulk semiconductor and the strained contact, whose strain energy is the learned potential's, at the chemical potentials given, which are in the middle of any range that is left free, and against the pure element for any added atoms. That with no reservoir has each cell at the potentials that favour it least, of those that the two crystals allow. A relaxation has settled once its forces are under 0.12 eV/Å and the next step promises under 0.03 eV, or once they are under 0.35 eV/Å and two steps have gained under 0.03 eV.", "check_against_measurements": {"summary": "This method failed its comparison with measurements on such contacts. Against published electron barriers of 28 contacts on ZnO and β-Ga₂O₃, it was 0.57 eV off (root mean square), and 0.28 eV too low on average. The difference between two contacts was 0.75 eV off, which is worse than the 0.25 eV of predicting none, as it makes barriers vary with the metal far more than measured ones do. Compounds and interface energies are unchecked. That comparison came before the search was made to favour stoichiometric faces, and a rerun of most of its cases was still worse than predicting none. The calculated gaps of ZnO and β-Ga₂O₃ are only 2.50 and 4.19 eV, against a measured 3.35 (as quoted in Allen's thesis, University of Canterbury, 2008) and 4.88 (as quoted by Mock et al., Physical Review B 96, 245205, 2017), so hole barriers are probably too low. So these values are this method's, and aren't known to be a real contact's.", "properties": {}}, "notes": ["on this polar face the barrier is rough, as the potential's slope in the semiconductor's middle is followed in a straight line to the face", "every interface is clean and at 0 K; the search lets the outer 3 to 4 Å of each crystal mix, which for a reactive metal can take up most or all of the contact, as that may be only 11 Å thick", "the search is short and can miss the lowest arrangement, and the barriers have no image lowering or band bending", "the k-mesh is shifted to leave out the zone's centre, so states at a band's very edge aren't sampled; a negative barrier means that the Fermi level lies in the band, and its size is rough", "VASP supplied the band edges' small steps from the k-mesh to the true extrema, and the spin–orbit shift", "in choosing the cells, any more or less O than a stoichiometric face has was priced at whichever end of the semiconductor's range of chemical potentials favours it least", "the search could add or remove outer atoms, so the element that meets the contact needn't be the one that usually ends this face"], "caution": "Some of these results are doubtful; see the notes after them.", "electron_barrier_eV": -0.51, "hole_barrier_eV": 3.01, "hse06_band_gap_eV": 2.5, "interface_energy_J_per_m2": 1.21, "interface_energy_with_no_reservoir_J_per_m2": 1.31, "values_are": "means over the cells", "cells_without_a_result": 0, "barrier_standard_error_eV": 0.19, "barrier_standard_error_is": "from the 0.27 eV by which such a contact's cells usually scatter", "chemical_potentials_against_the_elements_eV": {"Zn": -1.64, "O": -1.64, "Ni": -0.37, "P": -0.74}, "cells": [{"contact_face": "(0001)", "contact_strains_percent": [-3.5, -3.5], "area_angstrom2": 27.3, "formula": "Ni23O27P12Zn27", "electron_barrier_eV": -0.53, "hole_barrier_eV": 3.03, "interface_energy_J_per_m2": 1.07, "rough_electron_barrier_at_the_opposite_face_eV": 0.67, "k_mesh": [6, 6, 1], "largest_force_eV_per_angstrom": 0.052, "relaxation_settled": true, "thickest_mixed_layer_angstrom": 0.0, "contact_atoms": 35, "contact_atoms_over_3.6_angstrom_from_the_semiconductors": 23, "structure_from_the_learned_potential": {"lattice_angstrom": [[4.858, 2.805, 0.0], [-4.858, 2.805, 0.0], [0.792, 0.416, 37.71]], "species": ["Ni", "Ni", "Ni", "P", "Ni", "Ni", "Ni", "P", "P", "Zn", "Zn", "Zn", "O", "O", "O", "Zn", "Zn", "Zn", "O", "O", "O", "Zn", "Zn", "Zn", "O", "O", "O", "Zn", "Zn", "Zn", "O", "O", "O", "Zn", "Zn", "Zn", "O", "O", "O", "Zn", "Zn", "Zn", "O", "O", "O", "Zn", "Zn", "Zn", "O", "O", "O", "Zn", "Zn", "Zn", "O", "O", "O", "Zn", "Zn", "Zn", "O", "O", "O", "P", "Ni", "Ni", "P", "P", "Ni", "Ni", "Ni", "P", "Ni", "Ni", "Ni", "Ni", "Ni", "Ni", "P", "P", "P", "Ni", "Ni", "Ni", "Ni", "Ni", "Ni", "P", "P"], "cartesian_positions_angstrom": [[1.28, 1.158, -14.85], [3.24, 3.368, -14.851], [0.346, 3.967, -14.851], [-1.613, 2.832, -14.83], [-2.85, 2.118, -13.183], [-1.614, 4.257, -13.177], [-0.378, 2.119, -13.181], [-4.854, 2.832, -13.144], [1.626, 2.831, -13.144], [-1.617, 2.816, -10.953], [0.002, 5.62, -10.68], [1.622, 2.815, -10.68], [-1.617, 0.972, -10.112], [-0.019, 3.738, -10.112], [-3.215, 3.738, -10.112], [-1.617, 0.959, -8.124], [-3.222, 3.738, -8.123], [-0.012, 3.738, -8.124], [1.622, 2.812, -7.524], [0.002, 0.008, -7.524], [-1.617, 2.812, -7.49], [-1.619, 2.808, -5.51], [0.0, 0.003, -5.536], [1.62, 2.808, -5.536], [1.616, 0.941, -4.91], [-1.619, 0.934, -4.909], [0.005, 3.746, -4.909], [1.619, 0.935, -2.929], [-1.619, 0.935, -2.929], [0.0, 3.74, -2.929], [-1.619, 2.805, -2.296], [0.0, 0.0, -2.296], [1.619, 2.805, -2.296], [-1.619, 2.805, -0.316], [0.0, 0.0, -0.316], [1.619, 2.805, -0.316], [1.619, 0.935, 0.316], [-1.619, 0.935, 0.316], [0.0, 3.74, 0.316], [1.619, 0.935, 2.296], [-1.619, 0.935, 2.296], [0.0, 3.74, 2.296], [-1.619, 2.805, 2.929], [0.0, 0.0, 2.929], [1.619, 2.805, 2.929], [-1.624, 2.799, 4.899], [-0.0, -0.002, 4.888], [1.62, 2.801, 4.888], [1.614, 0.936, 5.553], [-1.619, 0.926, 5.553], [0.002, 3.738, 5.539], [0.017, 3.743, 7.49], [3.246, 3.703, 7.507], [1.596, 0.95, 7.507], [-1.615, 2.802, 8.094], [0.009, 5.587, 8.206], [1.61, 2.815, 8.206], [-1.748, 2.718, 10.004], [1.656, 2.796, 10.175], [-4.837, 2.821, 10.176], [1.636, 0.943, 10.731], [-1.594, 0.927, 10.732], [-0.06, 3.692, 10.929], [-0.709, 3.316, 12.454], [2.175, 1.468, 12.612], [-0.862, 1.13, 12.612], [2.433, 3.251, 14.078], [-4.053, 3.264, 14.082], [-0.788, 4.682, 14.151], [0.436, 2.565, 14.155], [-2.083, 2.522, 14.328], [-0.801, 3.262, 15.926], [1.11, 4.374, 15.926], [2.101, 1.625, 15.894], [-0.77, 0.982, 15.894], [-2.064, 2.534, 17.637], [0.421, 2.53, 17.664], [-0.826, 4.686, 17.665], [-4.06, 3.248, 17.63], [2.416, 3.254, 17.628], [-0.825, 3.246, 19.394], [1.135, 4.385, 19.391], [2.075, 1.57, 19.389], [-0.83, 0.986, 19.389], [-2.06, 2.533, 21.133], [0.416, 2.533, 21.132], [-0.823, 4.677, 21.132], [-4.062, 3.247, 21.136], [2.417, 3.248, 21.135]]}, "structure_relaxed_in_r2scan": {"lattice_angstrom": [[4.858, 2.805, 0.0], [-4.858, 2.805, 0.0], [0.805, 0.425, 37.732]], "species": ["Ni", "Ni", "Ni", "P", "Ni", "Ni", "Ni", "P", "P", "Zn", "Zn", "Zn", "O", "O", "O", "Zn", "Zn", "Zn", "O", "O", "O", "Zn", "Zn", "Zn", "O", "O", "O", "Zn", "Zn", "Zn", "O", "O", "O", "Zn", "Zn", "Zn", "O", "O", "O", "Zn", "Zn", "Zn", "O", "O", "O", "Zn", "Zn", "Zn", "O", "O", "O", "Zn", "Zn", "Zn", "O", "O", "O", "Zn", "Zn", "Zn", "O", "O", "O", "P", "Ni", "Ni", "P", "P", "Ni", "Ni", "Ni", "P", "Ni", "Ni", "Ni", "Ni", "Ni", "Ni", "P", "P", "P", "Ni", "Ni", "Ni", "Ni", "Ni", "Ni", "P", "P"], "cartesian_positions_angstrom": [[1.261, 1.168, -14.888], [3.241, 3.346, -14.89], [0.366, 3.972, -14.886], [-1.616, 2.833, -14.861], [-2.839, 2.12, -13.22], [-1.615, 4.243, -13.215], [-0.392, 2.119, -13.222], [-4.853, 2.827, -13.122], [1.622, 2.827, -13.123], [-1.617, 2.812, -10.992], [0.002, 5.614, -10.681], [1.621, 2.809, -10.681], [-1.618, 0.973, -10.105], [-0.026, 3.728, -10.104], [-3.209, 3.728, -10.103], [-1.618, 0.96, -8.137], [-3.22, 3.734, -8.136], [-0.016, 3.733, -8.136], [1.621, 2.809, -7.514], [0.001, 0.004, -7.514], [-1.618, 2.809, -7.472], [-1.619, 2.807, -5.51], [0.0, 0.002, -5.542], [1.62, 2.807, -5.542], [1.615, 0.94, -4.898], [-1.619, 0.932, -4.898], [0.005, 3.745, -4.898], [1.619, 0.935, -2.929], [-1.619, 0.935, -2.929], [0.0, 3.74, -2.929], [-1.619, 2.805, -2.296], [0.0, 0.0, -2.296], [1.619, 2.805, -2.296], [-1.619, 2.805, -0.316], [0.0, 0.0, -0.316], [1.619, 2.805, -0.316], [1.619, 0.935, 0.316], [-1.619, 0.935, 0.316], [0.0, 3.74, 0.316], [1.619, 0.935, 2.296], [-1.619, 0.935, 2.296], [0.0, 3.74, 2.296], [-1.619, 2.805, 2.929], [0.0, 0.0, 2.929], [1.619, 2.805, 2.929], [-1.626, 2.796, 4.908], [-0.001, -0.002, 4.894], [1.62, 2.799, 4.894], [1.612, 0.934, 5.55], [-1.62, 0.922, 5.55], [0.001, 3.736, 5.529], [0.014, 3.741, 7.487], [3.243, 3.698, 7.515], [1.591, 0.95, 7.516], [-1.619, 2.798, 8.081], [0.007, 5.58, 8.203], [1.603, 2.816, 8.204], [-1.75, 2.716, 9.994], [1.644, 2.8, 10.182], [-4.84, 2.809, 10.181], [1.633, 0.945, 10.712], [-1.592, 0.923, 10.714], [-0.092, 3.674, 10.943], [-0.73, 3.306, 12.473], [2.173, 1.437, 12.625], [-0.89, 1.144, 12.625], [2.419, 3.251, 14.084], [-4.057, 3.25, 14.088], [-0.801, 4.682, 14.16], [0.428, 2.554, 14.16], [-2.082, 2.52, 14.356], [-0.797, 3.263, 15.931], [1.11, 4.365, 15.941], [2.099, 1.643, 15.912], [-0.752, 0.977, 15.917], [-2.056, 2.541, 17.646], [0.428, 2.535, 17.672], [-0.82, 4.688, 17.669], [-4.053, 3.252, 17.64], [2.425, 3.261, 17.64], [-0.815, 3.254, 19.391], [1.152, 4.395, 19.397], [2.082, 1.588, 19.391], [-0.811, 0.989, 19.391], [-2.048, 2.544, 21.123], [0.424, 2.542, 21.122], [-0.814, 4.683, 21.12], [-4.051, 3.256, 21.144], [2.426, 3.258, 21.143]]}}, {"contact_face": "(10-10)", "contact_strains_percent": [-3.4, -3.5], "area_angstrom2": 36.3, "formula": "Ni41O36P20Zn36", "electron_barrier_eV": -0.49, "hole_barrier_eV": 2.98, "interface_energy_J_per_m2": 1.35, "rough_electron_barrier_at_the_opposite_face_eV": 0.0, "k_mesh": [6, 6, 1], "largest_force_eV_per_angstrom": 0.108, "relaxation_settled": true, "thickest_mixed_layer_angstrom": 0.0, "contact_atoms": 61, "contact_atoms_over_3.6_angstrom_from_the_semiconductors": 46, "structure_from_the_learned_potential": {"lattice_angstrom": [[6.478, 0.0, 0.0], [3.239, 5.61, 0.0], [-1.616, -2.522, 41.73]], "species": ["Ni", "Ni", "Ni", "Ni", "P", "P", "Ni", "Ni", "Ni", "Ni", "Ni", "Ni", "P", "P", "Ni", "Ni", "Zn", "Zn", "O", "O", "O", "O", "Zn", "Zn", "Zn", "Zn", "O", "O", "O", "O", "Zn", "Zn", "Zn", "Zn", "Zn", "Zn", "O", "O", "O", "O", "Zn", "Zn", "Zn", "Zn", "O", "O", "O", "O", "Zn", "Zn", "Zn", "Zn", "O", "O", "O", "O", "Zn", "Zn", "Zn", "Zn", "O", "O", "O", "O", "Zn", "Zn", "Zn", "Zn", "O", "O", "O", "O", "Zn", "Zn", "Zn", "Zn", "O", "O", "O", "O", "Zn", "Zn", "Zn", "Zn", "O", "O", "O", "O", "P", "P", "Ni", "Ni", "Ni", "Ni", "Ni", "P", "P", "Ni", "Ni", "Ni", "Ni", "P", "P", "Ni", "Ni", "P", "P", "Ni", "Ni", "Ni", "Ni", "Ni", "Ni", "P", "P", "Ni", "Ni", "Ni", "Ni", "P", "P", "Ni", "Ni", "P", "P", "Ni", "Ni", "Ni", "Ni", "Ni", "Ni", "P", "P"], "cartesian_positions_angstrom": [[3.239, 1.507, -16.574], [6.477, 1.509, -16.573], [6.478, 4.329, -15.366], [3.239, 4.33, -15.365], [1.62, 2.736, -15.072], [4.858, 2.736, -15.072], [4.859, 0.595, -14.78], [1.622, 0.595, -14.78], [6.479, 2.198, -13.646], [3.24, 2.198, -13.644], [8.098, 4.069, -13.296], [4.861, 4.069, -13.296], [3.24, 5.513, -13.301], [6.479, 5.515, -13.299], [4.861, 0.832, -12.25], [1.618, 0.832, -12.25], [8.099, 2.952, -11.007], [4.86, 2.952, -11.007], [4.859, 1.026, -10.12], [1.621, 1.026, -10.121], [6.48, 3.716, -10.098], [3.241, 3.716, -10.098], [6.479, -0.032, -10.521], [3.24, -0.032, -10.523], [6.479, 3.712, -8.122], [3.24, 3.712, -8.122], [3.241, 5.613, -7.553], [6.479, 5.612, -7.552], [4.86, 2.82, -7.486], [1.621, 2.82, -7.484], [1.622, 0.974, -8.074], [4.86, 0.974, -8.076], [0.0, 0.0, -5.535], [1.62, 2.812, -5.496], [3.239, 0.0, -5.534], [4.858, 2.812, -5.496], [4.859, 0.933, -4.926], [6.478, 3.752, -4.913], [1.62, 0.933, -4.926], [3.239, 3.752, -4.914], [4.858, 0.935, -2.929], [6.478, 3.74, -2.929], [1.619, 0.935, -2.929], [3.239, 3.74, -2.929], [0.0, 0.0, -2.296], [1.619, 2.805, -2.296], [3.239, 0.0, -2.296], [4.858, 2.805, -2.296], [0.0, 0.0, -0.316], [1.619, 2.805, -0.316], [3.239, 0.0, -0.316], [4.858, 2.805, -0.316], [4.858, 0.935, 0.316], [6.478, 3.74, 0.316], [1.619, 0.935, 0.316], [3.239, 3.74, 0.316], [4.858, 0.935, 2.296], [6.478, 3.74, 2.296], [1.619, 0.935, 2.296], [3.239, 3.74, 2.296], [0.0, 0.0, 2.929], [1.619, 2.805, 2.929], [3.239, 0.0, 2.929], [4.858, 2.805, 2.929], [0.002, -0.011, 4.892], [1.618, 2.809, 4.887], [3.234, -0.011, 4.892], [4.857, 2.807, 4.887], [4.857, 0.933, 5.53], [6.476, 3.733, 5.567], [1.618, 0.938, 5.54], [3.238, 3.733, 5.567], [4.856, 0.951, 7.471], [1.617, 0.975, 7.485], [3.236, 3.703, 7.522], [6.476, 3.703, 7.521], [3.235, 0.005, 8.114], [6.478, 0.005, 8.115], [4.857, 2.78, 8.221], [8.095, 2.804, 8.246], [3.26, 5.543, 10.024], [6.456, 5.544, 10.023], [4.858, 2.81, 10.197], [8.096, 2.888, 10.24], [1.619, 0.923, 10.786], [3.275, 3.755, 10.79], [6.44, 3.756, 10.79], [4.858, 0.86, 10.845], [4.858, 0.27, 12.484], [1.62, 0.586, 12.527], [6.349, 4.544, 12.665], [3.369, 4.544, 12.664], [1.619, 2.667, 13.273], [6.325, 1.057, 13.884], [3.391, 1.058, 13.885], [3.371, 3.175, 14.396], [6.342, 3.174, 14.398], [4.856, 4.87, 14.773], [8.095, 4.736, 14.779], [4.858, 1.941, 15.798], [1.62, 1.825, 15.83], [3.272, 0.287, 16.05], [6.441, 0.287, 16.051], [6.48, 3.787, 16.51], [3.235, 3.786, 16.508], [8.097, 2.994, 17.864], [4.858, 3.043, 17.886], [3.264, 1.538, 17.839], [6.452, 1.537, 17.839], [8.095, 5.213, 17.956], [4.857, 5.246, 18.008], [6.492, 3.693, 19.295], [3.224, 3.693, 19.295], [3.253, 0.201, 19.615], [6.464, 0.201, 19.616], [1.62, 1.778, 19.881], [4.858, 1.814, 19.91], [8.097, 4.592, 21.108], [4.858, 4.587, 21.102], [6.48, 2.994, 21.382], [3.237, 2.994, 21.382], [6.481, 0.889, 21.714], [3.239, 0.888, 21.714], [1.622, 0.184, 23.135], [4.86, 0.186, 23.137], [6.48, 4.317, 23.134], [3.241, 4.317, 23.134], [1.621, 2.386, 23.143], [4.86, 2.387, 23.147], [6.481, 0.888, 24.56], [3.241, 0.888, 24.56], [6.482, 2.994, 24.886], [3.242, 2.994, 24.886]]}, "structure_relaxed_in_r2scan": {"lattice_angstrom": [[6.478, 0.0, 0.0], [3.239, 5.61, 0.0], [-1.635, -2.512, 41.702]], "species": ["Ni", "Ni", "Ni", "Ni", "P", "P", "Ni", "Ni", "Ni", "Ni", "Ni", "Ni", "P", "P", "Ni", "Ni", "Zn", "Zn", "O", "O", "O", "O", "Zn", "Zn", "Zn", "Zn", "O", "O", "O", "O", "Zn", "Zn", "Zn", "Zn", "Zn", "Zn", "O", "O", "O", "O", "Zn", "Zn", "Zn", "Zn", "O", "O", "O", "O", "Zn", "Zn", "Zn", "Zn", "O", "O", "O", "O", "Zn", "Zn", "Zn", "Zn", "O", "O", "O", "O", "Zn", "Zn", "Zn", "Zn", "O", "O", "O", "O", "Zn", "Zn", "Zn", "Zn", "O", "O", "O", "O", "Zn", "Zn", "Zn", "Zn", "O", "O", "O", "O", "P", "P", "Ni", "Ni", "Ni", "Ni", "Ni", "P", "P", "Ni", "Ni", "Ni", "Ni", "P", "P", "Ni", "Ni", "P", "P", "Ni", "Ni", "Ni", "Ni", "Ni", "Ni", "P", "P", "Ni", "Ni", "Ni", "Ni", "P", "P", "Ni", "Ni", "P", "P", "Ni", "Ni", "Ni", "Ni", "Ni", "Ni", "P", "P"], "cartesian_positions_angstrom": [[3.253, 1.522, -16.576], [6.491, 1.524, -16.572], [6.477, 4.305, -15.404], [3.239, 4.306, -15.4], [1.614, 2.711, -15.068], [4.852, 2.711, -15.068], [4.863, 0.575, -14.785], [1.628, 0.576, -14.785], [6.475, 2.207, -13.637], [3.236, 2.211, -13.631], [8.087, 4.059, -13.31], [4.857, 4.058, -13.31], [3.234, 5.489, -13.295], [6.473, 5.499, -13.293], [4.857, 0.828, -12.277], [1.61, 0.827, -12.276], [8.102, 2.966, -11.051], [4.863, 2.966, -11.051], [4.858, 1.034, -10.117], [1.62, 1.035, -10.117], [6.481, 3.723, -10.106], [3.242, 3.723, -10.106], [6.478, -0.019, -10.555], [3.239, -0.019, -10.559], [6.478, 3.713, -8.146], [3.239, 3.713, -8.146], [3.24, 5.616, -7.544], [6.478, 5.616, -7.543], [4.859, 2.822, -7.477], [1.62, 2.823, -7.476], [1.62, 0.978, -8.105], [4.858, 0.978, -8.105], [0.002, 0.003, -5.549], [1.621, 2.813, -5.506], [3.24, 0.003, -5.549], [4.86, 2.813, -5.506], [4.859, 0.933, -4.912], [6.479, 3.752, -4.9], [1.62, 0.933, -4.912], [3.24, 3.752, -4.9], [4.858, 0.935, -2.929], [6.478, 3.74, -2.929], [1.619, 0.935, -2.929], [3.239, 3.74, -2.929], [0.0, 0.0, -2.296], [1.619, 2.805, -2.296], [3.239, 0.0, -2.296], [4.858, 2.805, -2.296], [0.0, 0.0, -0.316], [1.619, 2.805, -0.316], [3.239, 0.0, -0.316], [4.858, 2.805, -0.316], [4.858, 0.935, 0.316], [6.478, 3.74, 0.316], [1.619, 0.935, 0.316], [3.239, 3.74, 0.316], [4.858, 0.935, 2.296], [6.478, 3.74, 2.296], [1.619, 0.935, 2.296], [3.239, 3.74, 2.296], [0.0, 0.0, 2.929], [1.619, 2.805, 2.929], [3.239, 0.0, 2.929], [4.858, 2.805, 2.929], [0.001, -0.013, 4.903], [1.617, 2.808, 4.897], [3.234, -0.013, 4.903], [4.856, 2.807, 4.898], [4.856, 0.931, 5.524], [6.475, 3.729, 5.567], [1.617, 0.937, 5.537], [3.236, 3.729, 5.566], [4.854, 0.948, 7.478], [1.615, 0.971, 7.494], [3.232, 3.698, 7.537], [6.475, 3.698, 7.538], [3.234, 0.001, 8.12], [6.475, 0.0, 8.118], [4.854, 2.776, 8.218], [8.093, 2.796, 8.252], [3.251, 5.537, 10.03], [6.445, 5.542, 10.032], [4.85, 2.805, 10.212], [8.088, 2.864, 10.269], [1.606, 0.898, 10.804], [3.264, 3.746, 10.77], [6.434, 3.749, 10.767], [4.849, 0.86, 10.844], [4.859, 0.28, 12.479], [1.613, 0.542, 12.547], [6.401, 4.563, 12.655], [3.303, 4.552, 12.659], [1.622, 2.626, 13.277], [6.341, 1.019, 13.887], [3.374, 1.018, 13.883], [3.367, 3.142, 14.403], [6.361, 3.153, 14.393], [4.862, 4.817, 14.768], [8.104, 4.712, 14.793], [4.872, 1.938, 15.787], [1.636, 1.878, 15.831], [3.268, 0.296, 16.065], [6.479, 0.295, 16.07], [6.464, 3.794, 16.512], [3.261, 3.79, 16.516], [8.101, 3.008, 17.856], [4.862, 3.054, 17.904], [3.272, 1.56, 17.849], [6.456, 1.562, 17.849], [8.103, 5.244, 17.9], [4.864, 5.27, 17.981], [6.51, 3.716, 19.268], [3.222, 3.714, 19.271], [3.268, 0.224, 19.617], [6.476, 0.224, 19.62], [1.631, 1.803, 19.911], [4.872, 1.847, 19.957], [8.108, 4.619, 21.068], [4.869, 4.608, 21.059], [6.494, 3.007, 21.364], [3.244, 3.006, 21.363], [6.482, 0.9, 21.736], [3.241, 0.897, 21.732], [1.616, 0.178, 23.112], [4.853, 0.183, 23.12], [6.474, 4.317, 23.121], [3.233, 4.316, 23.121], [1.62, 2.389, 23.164], [4.861, 2.391, 23.169], [6.477, 0.885, 24.529], [3.232, 0.886, 24.529], [6.482, 2.99, 24.874], [3.242, 2.99, 24.873]]}}], "notes_on_the_results": {"notes": ["at electron barriers under 0.37 eV the Fermi level is inside r²SCAN's own conduction band, whose electrons may hold the barrier up", "the search could add or remove atoms at the chemical potentials given, as if from a reservoir, and the interface energy includes what that gained; had the two crystals been their only source, with pure elements left over, the same cells would give 1.31 J/m², or less if those elements reacted in turn"]}, "run_times": ["structure search with the learned potential PET-MAD, 2 runs (89 to 133 atoms): 532 to 670 s each on 16 vCPUs (AMD EPYC).", "r²SCAN relaxation in our DFT code, 2 runs (89 to 133 atoms): 107 to 112 s each on 16 vCPUs (AMD EPYC).", "r²SCAN single point in our DFT code (89 atoms): 353 s on 16 vCPUs (AMD EPYC).", "r²SCAN single point in our DFT code (133 atoms): 357 s on 16 vCPUs (AMD EPYC)."]}